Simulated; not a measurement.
{"formula": "RbI", "space_group": "Fm-3m", "property": "sound speeds, the Debye temperature, and rough estimates of the thermal conductivity", "method": {"name": "Christoffel's equation for sound, starting from the crystal as relaxed in optB88-vdW", "program": "VASP 6.6.1", "run_in": "optB88-vdW", "by_quantity": ["Debye temperature, longitudinal speed of sound, transverse speed of sound: optB88-vdW, from the elastic constants"], "in_general": "The elastic constants, from strained cells in the ground state's own method, give the speeds and the Debye temperature. Cahill's model gives the conductivity of a glass, and Slack's formula a rough one for the crystal, with no scattering calculated and the anharmonicity guessed from Poisson's ratio. In our test on 51 measured crystals, with r²SCAN's elastic constants, Slack's was typically off by a factor of 2.6, either way. The ground state's own program gives the stresses. Our own scripts fit the elastic constants to them, and apply the published formulas."}, "values": {"longitudinal_sound_speed_of_a_polycrystal_in_km/s": 2.37, "shear_sound_speed_of_a_polycrystal_in_km/s": 1.26, "Debye_mean_of_the_sound_speeds_in_km/s": 1.28, "highest_sound_speed_in_any_direction_in_km/s": 3.02, "lowest_sound_speed_in_any_direction_in_km/s": 0.84, "acoustic_impedance_of_a_polycrystal_in_MRayl": 8.5, "Debye_temperature_from_the_elastic_constants_in_K": 105, "least_lattice_thermal_conductivity_at_300_K_by_Cahill's_model_in_W/(m_K)": 0.2, "lattice_thermal_conductivity_at_300_K_by_Slack's_formula_in_W/(m_K)": 0.9}, "structure": {"cell": {"a": 7.312}, "sites": [["Rb", "4a", 0, 0, 0], ["I", "4b", 0.5, 0.5, 0.5]], "relaxed_in": "optB88-vdW", "starting_structure": "a measured one from the Crystallography Open Database"}, "notes_on_the_results": {"notes": ["Sound, from the elastic constants by VASP's optB88-vdW: in a polycrystal 2.37 km/s lengthwise and 1.26 in shear, from a bulk modulus of 12.5 GPa, a shear modulus of 5.8 GPa and a density of 3.61 g/cm³. Its acoustic impedance is 8.5 MRayl.", "The three waves' speeds in km/s are 3.02, 0.84 and 0.84 along a. Over all directions they range from 0.84 to 3.02.", "Debye temperature: 105 K, from a mean speed of 1.28 km/s, which is over the single crystal's directions and weights the slowest waves most.", "Cahill's model gives 0.20 W/(m K) at 300 K for the conductivity that its lattice would have as a glass, which is roughly the least that it could have.", "Slack's formula gives 0.91 W/(m K) at 300 K, for 2 atoms in the primitive cell and a Grüneisen parameter of 1.78, which is only guessed from Poisson's ratio, 0.30. No scattering of phonons was calculated."]}, "run_times": {"this_calculation": ["The learned potential PET-OMat, finite-difference Hessian to precondition DFT's relaxation, 2 runs (2 atoms): 1 s each on 4 vCPUs (AMD EPYC).", "VASP, optB88-vdW relaxation in a fixed cell for the elastic constants, 2 runs (2 atoms, 6×6×6 k-mesh, 1 step): 26 to 29 s each on 16 vCPUs.", "Together these used 15 vCPU-minutes."]}}